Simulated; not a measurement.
{"formula": "NbO2", "space_group": "P4_2/mnm", "property": "phonon spectrum", "method": {"name": "harmonic phonons by finite displacements in r²SCAN", "program": "Our DFT code for the forces and phonopy 4.13 for the interpolation, with our own scripts for the force constants and sums", "known_error": "In our tests of r²SCAN, 11 of 136 crystals with a measured structure had an imaginary mode, and in 7 crystals whose lowest mode was at 20i to 73i cm⁻¹, VASP's lay within 9 cm⁻¹ of it."}, "notes": ["The force constants are from frozen waves at 7 distinct wavevectors, on a superlattice that is at least 11 Å across.", "The electrons are smeared by 0.15 eV, which weakens any anomaly that comes from the Fermi surface.", "The zone's boundary is listed only where a wave doubles the cell.", "In a metal an imaginary mode can depend on the functional: in our test on a compound without moments, one of about 70i cm⁻¹ in r²SCAN was a real 75 in PBEsol.", "The k-points can move a metal's low modes far: in our tests a denser mesh raised one by half in one metal, and made a large imaginary one real in another.", "The dispersion's lines are in the reciprocal axes of the conventional cell, and run from Γ up to the wave that doubles the primitive cell. A point with * is interpolated, which is least sure for the lowest branches, and can make a real mode imaginary.", "A negative frequency is an imaginary one.", "The remaining notes are on the crystal's structure and ground state.", "A real form can lie above another if it is made at high pressure or temperature. DFT can also misrank two forms, as r²SCAN puts rutile above anatase, and hcp Co above bcc."], "caution": "Some of these results are doubtful; see the notes after them.", "values": {"has_imaginary_modes": true, "most_imaginary_frequency_cm-1": -140, "most_imaginary_at": "R", "highest_frequency_cm-1": 653, "optical_frequencies_at_gamma_cm-1": [104, 118, 188, 234, 234, 330, 330, 371, 401, 425, 425, 505, 563, 563, 652], "frequencies_at_zone_boundary_cm-1": {"R": [-140, -140, 87, 87, 176, 176, 250, 250, 274, 274, 291, 291, 430, 430, 506, 506, 648, 648], "M": [41, 41, 58, 58, 230, 230, 302, 302, 304, 304, 346, 346, 430, 430, 557, 557, 600, 600], "Z": [76, 76, 162, 162, 207, 207, 215, 215, 264, 264, 343, 343, 394, 394, 543, 543, 618, 618], "A": [79, 79, 117, 117, 171, 171, 228, 228, 251, 251, 338, 338, 376, 376, 540, 540, 632, 632], "X": [80, 80, 162, 162, 230, 230, 254, 254, 330, 330, 334, 334, 415, 415, 490, 490, 634, 634]}, "dispersion_cm-1": {"(ζ, 0, 0)": {"ζ = 0": [0, 0, 0, 104, 118, 188, 234, 234, 330, 330, 371, 401, 425, 425, 505, 563, 563, 652], "ζ = 1/8*": [32, 55, 64, 103, 127, 202, 232, 241, 324, 324, 373, 397, 421, 425, 499, 554, 572, 653], "ζ = 1/4*": [54, 98, 106, 123, 148, 227, 240, 260, 308, 309, 375, 384, 412, 424, 489, 532, 592, 653], "ζ = 3/8*": [69, 90, 147, 155, 190, 226, 270, 281, 287, 305, 363, 363, 410, 421, 484, 508, 615, 647], "ζ = 1/2": [80, 80, 162, 162, 230, 230, 254, 254, 330, 330, 334, 334, 415, 415, 490, 490, 634, 634]}, "(ζ, ζ, 0)": {"ζ = 0": [0, 0, 0, 104, 118, 188, 234, 234, 330, 330, 371, 401, 425, 425, 505, 563, 563, 652], "ζ = 1/8*": [31, 40, 101, 110, 135, 215, 235, 245, 307, 330, 374, 393, 413, 429, 493, 563, 567, 653], "ζ = 1/4*": [50, 52, 90, 172, 184, 231, 266, 269, 276, 327, 359, 374, 406, 434, 483, 561, 582, 646], "ζ = 3/8*": [48, 57, 64, 133, 211, 220, 292, 297, 313, 321, 324, 355, 421, 432, 517, 559, 596, 626], "ζ = 1/2": [41, 41, 58, 58, 230, 230, 302, 302, 304, 304, 346, 346, 430, 430, 557, 557, 600, 600]}, "(0, 0, ζ)": {"ζ = 0": [0, 0, 0, 104, 118, 188, 234, 234, 330, 330, 371, 401, 425, 425, 505, 563, 563, 652], "ζ = 1/8*": [56, 56, 97, 121, 136, 184, 204, 204, 314, 314, 354, 392, 407, 407, 512, 557, 557, 647], "ζ = 1/4*": [56, 108, 108, 134, 155, 155, 173, 272, 280, 280, 340, 364, 370, 370, 538, 547, 547, 640], "ζ = 3/8*": [49, 106, 136, 136, 183, 183, 214, 242, 242, 319, 346, 346, 358, 373, 543, 543, 580, 635], "ζ = 1/2": [76, 76, 162, 162, 207, 207, 215, 215, 264, 264, 343, 343, 394, 394, 543, 543, 618, 618]}}, "density_of_states": {"bin_width_cm-1": 40, "percent_of_modes": [1, 5, 5, 7, 9, 5, 12, 11, 6, 8, 5, 0, 6, 5, 2, 6, 4], "percent_imaginary": 4.7}, "mean_frequency_cm-1": null, "zero_point_energy_meV_per_atom": null, "vibrational_entropy_J_per_K_mol_atoms": null, "isochoric_heat_capacity_J_per_K_mol_atoms": null}, "structure": {"cell": {"a": 4.94, "c": 2.895}, "sites": [["Nb", "2a", 0, 0, 0], ["O", "4f", 0.2873, 0.2873, 0]], "relaxed_in": "r²SCAN", "starting_structure": "a calculated one from the Materials Project"}, "ground_state": {"method": "r²SCAN", "program": "our DFT code", "energy_above_hull_meV_per_atom": 51, "magnetic_order": "none"}, "notes_on_the_results": {"notes": ["The imaginary modes weren't calculated again with more k-points, although too few can make one where the bands are steep.", "There are imaginary modes at 2 of the 7 wavevectors that were calculated. The lowest calculated mode is 140i cm⁻¹ at R. It has 79% of its kinetic energy on Nb and 21% on O. Nb moves furthest. So the crystal, as calculated, would distort at 0 K, unless zero-point motion prevents it. Heat can make such a structure stable, which harmonic phonons can't show.", "The sums over the modes don't count as values, since they need every mode to be real. With every imaginary mode, which is 4.7% of all, taken as a real one of the same size, the sums over the zone give a mean frequency of 309 cm⁻¹, a zero-point energy of 57.4 meV per atom, and at 298 K an entropy of 22.5 and a heat capacity of 20.2 J/(K·mol of atoms). The lowest gap in the spectrum runs from 434 to 479 cm⁻¹.", "It's calculated as a metal, without LO–TO splitting, so if the real crystal has a gap, the top of each band of modes may be too low.", "The remaining notes are on the crystal's structure and ground state.", "The crystal lies 51 meV per atom above another structure of this formula, one from the Materials Project in space group I4_1/a."]}, "run_times": {"this_property": ["Our DFT code, r²SCAN single point (6 atoms, 1,536 k-points, spin-polarised): 25 s on 4 vCPUs (AMD EPYC).", "Our DFT code, r²SCAN single point, 22 runs (spin-polarised): from 29 s (6 atoms, 1,536 k-points) to 3.9 min (24 atoms, 384 k-points) on 16 vCPUs (AMD EPYC), summing to 35 min.", "phonopy, phonon spectrum and thermal properties from given force constants (6 atoms): 2 s on 4 vCPUs (AMD EPYC).", "phonopy, phonon density of states from given force constants (6 atoms): 1 s on 4 vCPUs (AMD EPYC).", "phonopy, phonon dispersion from given force constants (6 atoms): 2 s on 4 vCPUs (AMD EPYC).", "Together these used 9.3 vCPU-hours."]}}